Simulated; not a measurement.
{"formula": "Pd4AlSb", "space_group": "Pnma", "property": "relaxed structure and formation energy", "method": {"name": "r²SCAN", "program": "dft", "known_error": "On alloys and other crystals with few anions or none in our tests, it missed measured formation enthalpies by 0.05 eV per atom and volumes by 1.5% on average. Its competing phases and elements may have used any of our builds. Put on one zero, their energies agreed within 0.13 meV per atom in nine of ten, but about one magnetic run in fifty ended in another state."}, "notes": ["A learned potential took the relaxation's first steps, and DFT finished it. No distortion of lower symmetry was looked for, except any that an order of spins or orbitals brings, so the crystal may be unstable against one.", "The values with spin–orbit coupling rest on a further run, with no atom moved. All the others leave it out.", "The hull is built from a list of measured and predicted phases of these elements, in the same method. Most of those were relaxed by a learned potential and then loosely by DFT, which in a few left the potential's cell as it was.", "In our tests the cohesive energies of 22 transition metals missed by 0.4 eV per atom on average, and a compound carries its elements' errors in proportion.", "The states at the Fermi level are averaged over about 0.1 eV.", "A label such as Pd1 counts that element's sites, in the structure's order.", "The formation energy is relative to fcc Pd (ferromagnetic in r²SCAN, unlike the real metal; the moments lower that metal by about 10 meV per Pd atom), fcc Al and rhombohedral Sb.", "Our list of phases has no other structure of this formula, so none was compared."], "values": {"formation_energy_eV_per_atom": -0.633, "energy_above_hull_meV_per_atom": 17, "cohesive_energy_eV_per_atom": 4.39, "band_gap_eV": 0.0, "states_at_fermi_level_per_eV_per_atom": 0.2, "unenhanced_sommerfeld_coefficient_mJ_per_K2_per_mol_of_atoms": 0.46, "density_g_per_cm3": 9.86, "volume_Å3_per_atom": 16.13, "magnetic_order": "none", "formation_energy_with_spin_orbit_eV_per_atom": -0.626, "band_gap_with_spin_orbit_eV": 0.0, "states_at_fermi_level_with_spin_orbit_per_eV_per_atom": 0.2, "dimensions_of_bonding": 3, "is_polar": false, "nearest_neighbours_Å": {"Pd–Al": 2.51, "Pd–Sb": 2.56}, "neighbours": {"Pd1": "3 Al (2 at 2.52 and 1 at 2.58 Å), 1 Sb at 2.56 Å and 8 Pd at 2.74 to 3.12 Å [distorted cuboctahedron]", "Pd2": "1 Al at 2.69 Å, 4 Sb (2 at 2.75 and 2 at 2.85 Å) and 6 Pd (2 at 2.87, 2 at 2.95 and 2 at 3.11 Å)", "Pd3": "2 Al at 2.51 Å, 2 Sb at 2.60 and 2.65 Å and 8 Pd at 2.94 to 3.15 Å", "Pd4": "3 Al (2 at 2.56 and 1 at 2.61 Å), 2 Sb at 2.90 Å and 8 Pd at 2.98 to 3.15 Å", "Al": "9 Pd at 2.51 to 2.69 Å", "Sb": "9 Pd at 2.56 to 2.90 Å"}, "shortest_distances_of_other_pairs_Å": {"Al–Al": 3.61, "Sb–Sb": 3.61, "Al–Sb": 3.77}, "lowest_mixture_of_other_formulas": [{"formula": "Pd6AlSb2", "space_group": "P-62m", "share_of_atoms": 0.75, "formation_energy_eV_per_atom": -0.59, "structure_is_from": "Alexandria"}, {"formula": "Pd2Al", "space_group": "Pnma", "share_of_atoms": 0.25, "formation_energy_eV_per_atom": -0.828, "structure_is_from": "the Materials Project"}], "energy_above_that_mixture_meV_per_atom": 17}, "structure": {"cell": {"a": 6.897, "b": 3.611, "c": 15.541}, "sites": [["Pd", "4c", -0.0003, 0.25, 0.0663], ["Pd", "4c", 0.0641, 0.25, 0.7932], ["Pd", "4c", 0.1209, 0.25, 0.3474], ["Pd", "4c", 0.1326, 0.25, 0.55], ["Al", "4c", 0.254, 0.25, 0.9445], ["Sb", "4c", 0.2518, 0.25, 0.1871]], "relaxed_in": "r²SCAN", "before_relaxation": {"source": "a calculated one from the Alexandria database", "space_group": "Pnma", "cell": {"a": 7.01, "b": 3.502, "c": 16.073}, "sites": [["Pd", "4c", 0.0071, 0.25, 0.0666], ["Pd", "4c", 0.0604, 0.25, 0.7938], ["Pd", "4c", 0.1224, 0.25, 0.3441], ["Pd", "4c", 0.1289, 0.25, 0.5509], ["Al", "4c", 0.2529, 0.25, 0.9441], ["Sb", "4c", 0.2543, 0.25, 0.1867]]}}, "notes_on_the_results": {"notes": ["The relaxed crystal is itself among the listed phases, one from Alexandria.", "No lower state came from starting with parallel spins."]}, "run_times": {"relaxation_and_ground_state": ["The learned potential PET-MAD, first guess at the structure, which DFT may not use (24 atoms): 12 s on 4 vCPUs (Intel Xeon).", "r²SCAN single point, 2 runs (24 atoms): 20 s (252 k-points) and 25 s (30 k-points, spin-polarised) on 16 vCPUs.", "r²SCAN single point (24 atoms, 100 k-points, spin-polarised, light settings): 3 s on one H100 GPU.", "r²SCAN single point, 2 runs (24 atoms, 100 k-points, light settings): 32 s and 73 s (spin-polarised) on 4 vCPUs (Intel Xeon 6975P-C).", "r²SCAN relaxation, 2 runs (24 atoms): 23 s (100 k-points, 5 steps) and 52 s (252 k-points, 4 steps) on 16 vCPUs (Intel Xeon).", "r²SCAN single point with band energies (24 atoms, 140 k-points, bands at 142 k-points): 1.9 min on 4 vCPUs (AMD EPYC 9R45).", "r²SCAN single point with density of states (24 atoms, 64 k-points, 512-point k-mesh for the density of states): 70 s on 4 vCPUs (Intel Xeon 6975P-C).", "r²SCAN+SOC single point with density of states (24 atoms, 64 k-points, 512-point k-mesh for the density of states): 6 s on one H100 GPU.", "Together these used 52 vCPU-minutes and 9 s of an H100."]}}